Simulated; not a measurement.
{"formula": "BaPtGe", "space_group": "P2_13", "property": "band gap", "method": {"name": "HSE06, without phonons or spin–orbit coupling", "program": "dft", "known_error": "In our tests HSE06 closed several narrow gaps, of up to 0.3 eV, and an optical one of 0.75 eV. A zero can also be false where the real crystal has a lower symmetry."}, "structure": {"cell": {"a": 6.79}, "sites": [["Ba", "4a", 0.1123, 0.1123, 0.1123], ["Pt", "4a", 0.8411, 0.8411, 0.8411], ["Ge", "4a", 0.4072, 0.4072, 0.4072]], "relaxed_in": "r²SCAN", "starting_structure": "a measured one from the Crystallography Open Database"}, "values": {"band_gap_eV": 0.0, "band_gap_with_spin_orbit_eV": null}, "ground_state": {"method": "r²SCAN", "program": "dft", "energy_above_hull_meV_per_atom": 0, "band_gap_eV": 0.0, "band_gap_with_spin_orbit_eV": 0.0, "magnetic_order": "none"}, "notes_on_the_results": {"notes": ["HSE06 with spin–orbit coupling wasn't run, since so plain a metal would have no gap with it either."]}, "run_times": {"this_property": ["HSE06 single point with band energies (12 atoms, 54 k-points, bands at 2 k-points): 66 s on 16 vCPUs (AMD EPYC)."]}}